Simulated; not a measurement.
{"material": "I4/mmm HfH₂(101) on P4₂/mnm RuO₂(101)", "family": "joints between two conductors", "design": {"substrate": "RuO2", "film": "HfH2", "fit": 1}, "method": "One abrupt interface between two stoichiometric slabs in vacuum, at 0 K, with the film strained to the substrate. Indices are on the axes of each space group's standard setting. Each crystal was relaxed beforehand in r²SCAN+rVV10 in VASP. The learned potential PET-MAD ranked its faces and endings, and with D3 chose the arrangement, and but for magnetic metals and some other magnets set the film's thinning and inner displacements and each slab's far face, which DFT holds as they are. r²SCAN+rVV10 in our DFT code (PAW, 480 eV, dipole correction) relaxed up to 6 Å on each side of the interface, and the same atoms of each slab alone, for up to three pairs of endings. The values are those of the pair with the highest work of separation less the cost of its two cuts, which is the potential's less what the bare slabs gain in DFT.", "check_against_measurements": {"summary": "The works were compared with published values for 30 pairs. The 6 pairs of solid elements, whose values rest on estimated surface energies, were 0.27 J/m² off (root mean square), but the 24 of a metal on a carbide, nitride or boride, mostly measured as liquid drops and then raised by 28% (the median by which the solid metals' calculated surface energies exceed their liquids' measured surface tensions), were 1.3 J/m² too high on average, and their differences hardly beat predicting none (1.15 against 1.26 J/m²). The work functions of 41 faces, nearly all of elements, were 0.31 eV off, and 0.11 eV too low on average. Works between other compounds, and the distance, are unchecked. About a fifth of the library was added after this comparison: most of its magnets, ordered alloys and semimetals, every crystal of over 24 atoms, and those with Pr, Nd or a noble gas.", "properties": {"work of separation": {"bar": "missed, with an error in a change of 1.18 J/m², against a bar of 0.45 and 1.44 for predicting no change", "least_change_taken_as_resolved": "1.45 J/m²"}, "contact potential": {"bar": "missed, with an error in a change of 0.41 eV, against a bar of 0.30 and 0.82 for predicting no change", "least_change_taken_as_resolved": "0.45 eV"}}}, "warnings": ["Nothing tests how far the two crystals would react in time, or whether this interface could be grown. Other faces, endings or oxygen contents can give very different values."], "caution": "Some of these results are doubtful; see the notes after them.", "substrate": {"formula": "RuO2", "space_group": "P4_2/mnm", "lattice_lengths_A": [4.469, 4.469, 3.11], "face": "(101)", "cells_in_the_ending": 1, "outer_planes_before_relaxing": "O₂, Ru₂ at 0.8 Å, O₂ at 1.6 Å, O₂ at 2.6 Å", "on_the_relaxed_bare_face": "each element's outermost atom lies at a depth of 0.0 Å for O and 0.7 Å for Ru", "bare_work_function_eV": 5.35}, "film": {"formula": "HfH2", "space_group": "I4/mmm", "lattice_lengths_A": [3.45, 3.45, 4.309], "face": "(101)", "cells_in_the_ending": 1, "outer_planes_before_relaxing": "H, Hf at 0.7 Å, H at 1.3 Å, H at 2.7 Å", "on_the_relaxed_bare_face": "each element's outermost atom lies at a depth of 0.0 Å for H and 0.9 Å for Hf", "note": "The lattice lengths are the unstrained crystal's, and the bare levels the strained film's.", "bare_work_function_eV": 3.89}, "fit": "8 cells of HfH₂(101) on 3 of RuO₂(101), with [10-1] along [10-1], in 73.0 Å² and 186 atoms; the film is strained by −1.4% and −2.9% in the plane and +2.5% along its normal", "values": {"work_of_separation_J_per_m2": 3.95, "shortest_distance_across_A": 1.68, "contact_potential_eV": -1.46}, "standard_errors": {}, "definitions": {"work_of_separation_J_per_m2": "The energy to part the interface into two relaxed slabs, with the film still strained.", "shortest_distance_across_A": "The shortest distance between an atom of the substrate and one of the film.", "contact_potential_eV": "The film's work function less the substrate's, on the bare faces that join."}, "search": ["the learned potential PET-MAD, with D3's dispersion, relaxed 32 placings, and has a work of separation of 3.80 J/m² for this one", "RuO₂ ends, before relaxing and in one cell of its face, in O₂, Ru₂ at 0.8 Å, O₂ at 1.6 Å, O₂ at 2.6 Å", "HfH₂ ends, before relaxing and in one cell of its face, in H, Hf at 0.7 Å, H at 1.3 Å, H at 2.7 Å"], "other_endings": [], "bonding": "shortest distance across 1.68 Å (H–Ru, the film's atom first); contacts within 1.17 times their covalent radii and 0.7 Å of both atoms' shortest: H–Ru 6.9 per nm² at 1.68–1.80 Å, Hf–O 17.8 per nm² at 1.97–2.51 Å, Hf–Ru 1.4 per nm² at 2.78 Å", "structure": {"cell_A": [[0.0, 5.444, 0.0], [-13.406, 0.0, 0.0], [0.0, 0.0, 35.84]], "symbols": "O O Ru Ru O O O O Ru Ru O O O O Ru Ru O O O O Ru Ru O O O O Ru Ru O O O O Ru Ru O O O O Ru Ru O O O O Ru Ru O O O O Ru Ru O O O O Ru Ru O O O O Ru Ru O O O O Ru Ru O O O O Ru Ru O O O O Ru Ru O O O O Ru Ru O O H Hf H H Hf H H Hf H H Hf H H Hf H H Hf H H Hf H H Hf H H Hf H H Hf H H Hf H H Hf H H Hf H H Hf H H Hf H H Hf H H Hf H H Hf H H Hf H H Hf H H Hf H H Hf H H Hf H H Hf H H Hf H H Hf H H Hf H H Hf H H Hf H H Hf H H Hf H H Hf H", "substrate_atoms": 90, "positions_from_the_learned_potential_A": [[-7.64, 0.45, 6.61], [-8.0, 3.17, 6.62], [-8.82, 1.68, 7.35], [-6.81, 4.4, 7.35], [-5.8, 2.77, 8.1], [-5.37, 0.05, 8.1], [-7.57, 4.21, 9.11], [-8.07, 1.49, 9.11], [-8.96, 5.33, 9.86], [-6.68, 2.61, 9.87], [-5.84, 1.01, 10.66], [-5.33, 3.73, 10.66], [-7.57, 2.43, 11.64], [-8.07, 5.16, 11.64], [-8.94, 3.55, 12.42], [-6.7, 0.83, 12.42], [-5.84, 4.67, 13.2], [-5.32, 1.94, 13.2], [-7.54, 0.68, 14.19], [-8.07, 3.41, 14.18], [-8.92, 1.81, 14.95], [-6.69, 4.5, 14.97], [-5.88, 2.88, 15.74], [-5.31, 0.15, 15.75], [-7.5, 4.42, 16.73], [-8.11, 1.72, 16.72], [-8.88, 0.11, 17.49], [-6.79, 2.83, 17.57], [-6.07, 1.15, 18.66], [-5.07, 3.52, 18.46], [-3.17, 0.45, 6.61], [-3.53, 3.17, 6.62], [-4.35, 1.68, 7.35], [-2.35, 4.4, 7.35], [-1.33, 2.77, 8.1], [-0.9, 0.05, 8.1], [-3.1, 4.21, 9.11], [-3.6, 1.49, 9.11], [-4.49, 5.33, 9.86], [-2.21, 2.61, 9.87], [-1.37, 1.01, 10.66], [-0.86, 3.73, 10.66], [-3.1, 2.43, 11.64], [-3.6, 5.16, 11.64], [-4.47, 3.55, 12.42], [-2.23, 0.83, 12.42], [-1.39, 4.66, 13.21], [-0.86, 1.95, 13.2], [-3.08, 0.68, 14.22], [-3.63, 3.41, 14.23], [-4.5, 1.77, 14.98], [-2.22, 4.51, 14.99], [-1.45, 2.85, 15.73], [-0.82, 0.13, 15.74], [-2.99, 4.44, 16.94], [-3.81, 1.64, 16.81], [-4.59, 0.01, 17.67], [-2.32, 2.58, 17.51], [-1.58, 0.86, 18.2], [-0.69, 3.66, 18.48], [-12.11, 0.45, 6.61], [-12.46, 3.17, 6.62], [-13.29, 1.68, 7.35], [-11.28, 4.4, 7.35], [-10.27, 2.77, 8.1], [-9.84, 0.05, 8.1], [-12.03, 4.21, 9.11], [-12.54, 1.49, 9.11], [-0.02, 5.33, 9.86], [-11.15, 2.61, 9.87], [-10.31, 1.01, 10.66], [-9.8, 3.73, 10.66], [-12.04, 2.43, 11.64], [-12.54, 5.16, 11.64], [0.0, 3.55, 12.42], [-11.17, 0.83, 12.42], [-10.31, 4.68, 13.18], [-9.79, 1.95, 13.19], [-12.03, 0.68, 14.19], [-12.56, 3.39, 14.2], [-0.02, 1.77, 14.98], [-11.16, 4.52, 14.95], [-10.31, 2.92, 15.7], [-9.76, 0.2, 15.7], [-11.95, 4.44, 16.72], [-12.57, 1.69, 16.73], [-13.24, 0.09, 17.56], [-11.21, 2.82, 17.47], [-10.33, 1.2, 18.21], [-9.78, 3.95, 18.21], [-11.02, 4.19, 29.23], [-11.02, 2.33, 28.38], [-11.03, 0.43, 27.64], [-11.02, 2.1, 26.35], [-11.03, 0.21, 25.57], [-11.03, 3.77, 24.85], [-11.04, 0.01, 23.54], [-11.04, 3.57, 22.84], [-11.02, 1.69, 22.12], [-11.03, 3.44, 20.82], [-9.3, 4.32, 20.08], [-11.05, 5.12, 19.85], [-12.7, 1.47, 29.23], [-12.7, 5.05, 28.38], [-12.7, 3.15, 27.64], [-12.7, 4.82, 26.35], [-12.7, 2.93, 25.57], [-12.7, 1.05, 24.85], [-12.73, 2.75, 23.53], [-12.71, 0.86, 22.84], [-12.7, 4.45, 22.1], [-12.75, 0.77, 20.84], [-11.11, 1.56, 20.0], [-12.21, 2.72, 18.9], [-0.97, 4.19, 29.23], [-0.97, 2.33, 28.38], [-0.97, 0.43, 27.64], [-0.97, 2.1, 26.35], [-0.97, 0.21, 25.57], [-0.97, 3.77, 24.85], [-1.01, 0.04, 23.52], [-1.0, 3.6, 22.8], [-0.97, 1.72, 22.03], [-1.06, 3.5, 20.83], [-12.78, 4.31, 20.01], [-1.07, 5.29, 20.29], [-2.64, 1.47, 29.23], [-2.65, 5.05, 28.38], [-2.65, 3.15, 27.64], [-2.64, 4.82, 26.35], [-2.65, 2.93, 25.57], [-2.65, 1.05, 24.85], [-2.67, 2.78, 23.52], [-2.67, 0.92, 22.74], [-2.63, 4.51, 22.04], [-2.71, 0.99, 20.63], [-0.91, 1.73, 19.93], [-2.75, 2.61, 19.22], [-4.32, 4.19, 29.23], [-4.32, 2.33, 28.38], [-4.32, 0.43, 27.64], [-4.32, 2.1, 26.35], [-4.32, 0.21, 25.57], [-4.32, 3.77, 24.85], [-4.31, 0.07, 23.52], [-4.31, 3.66, 22.74], [-4.31, 1.8, 21.96], [-4.27, 3.73, 20.71], [-2.49, 4.64, 18.97], [-4.26, 0.01, 19.39], [-6.0, 1.47, 29.23], [-6.0, 5.05, 28.38], [-6.0, 3.15, 27.64], [-6.0, 4.82, 26.35], [-6.0, 2.93, 25.57], [-6.0, 1.05, 24.85], [-5.97, 2.79, 23.53], [-5.97, 0.92, 22.8], [-6.01, 4.5, 22.08], [-5.92, 0.83, 20.87], [-4.45, 1.91, 19.85], [-7.63, 3.28, 18.96], [-7.67, 4.19, 29.23], [-7.67, 2.33, 28.38], [-7.67, 0.43, 27.64], [-7.67, 2.1, 26.35], [-7.68, 0.21, 25.57], [-7.68, 3.77, 24.85], [-7.65, 0.05, 23.54], [-7.66, 3.6, 22.84], [-7.69, 1.73, 22.12], [-7.63, 3.49, 20.88], [-6.06, 4.45, 20.0], [-7.96, 5.37, 19.0], [-9.35, 1.47, 29.23], [-9.35, 5.05, 28.38], [-9.35, 3.15, 27.64], [-9.35, 4.82, 26.35], [-9.35, 2.93, 25.57], [-9.35, 1.05, 24.85], [-9.35, 2.74, 23.54], [-9.35, 0.86, 22.84], [-9.36, 4.42, 22.17], [-9.36, 0.74, 20.83], [-7.63, 1.6, 20.05], [-9.35, 2.44, 19.95]], "relaxed_positions_A": [[-7.64, 0.45, 6.61], [-8.0, 3.17, 6.62], [-8.82, 1.68, 7.35], [-6.81, 4.4, 7.35], [-5.8, 2.77, 8.1], [-5.37, 0.05, 8.1], [-7.57, 4.21, 9.11], [-8.07, 1.49, 9.11], [-8.96, 5.33, 9.86], [-6.68, 2.61, 9.87], [-5.84, 1.01, 10.66], [-5.33, 3.73, 10.66], [-7.57, 2.43, 11.64], [-8.07, 5.16, 11.64], [-8.94, 3.55, 12.42], [-6.7, 0.83, 12.42], [-5.83, 4.67, 13.19], [-5.32, 1.94, 13.21], [-7.54, 0.67, 14.2], [-8.06, 3.4, 14.18], [-8.92, 1.79, 14.94], [-6.69, 4.49, 14.98], [-5.88, 2.85, 15.74], [-5.3, 0.12, 15.77], [-7.51, 4.4, 16.75], [-8.13, 1.69, 16.73], [-8.88, 0.08, 17.49], [-6.83, 2.8, 17.58], [-6.1, 1.1, 18.66], [-5.13, 3.52, 18.44], [-3.17, 0.45, 6.61], [-3.53, 3.17, 6.62], [-4.35, 1.68, 7.35], [-2.35, 4.4, 7.35], [-1.33, 2.77, 8.1], [-0.9, 0.05, 8.1], [-3.1, 4.21, 9.11], [-3.6, 1.49, 9.11], [-4.49, 5.33, 9.86], [-2.21, 2.61, 9.87], [-1.37, 1.01, 10.66], [-0.86, 3.73, 10.66], [-3.1, 2.43, 11.64], [-3.6, 5.16, 11.64], [-4.47, 3.55, 12.42], [-2.23, 0.83, 12.42], [-1.39, 4.65, 13.2], [-0.86, 1.94, 13.2], [-3.08, 0.68, 14.22], [-3.63, 3.4, 14.23], [-4.49, 1.76, 15.0], [-2.22, 4.51, 14.99], [-1.45, 2.84, 15.74], [-0.8, 0.11, 15.71], [-2.97, 4.47, 16.96], [-3.82, 1.64, 16.84], [-4.6, -0.02, 17.69], [-2.31, 2.62, 17.54], [-1.48, 0.94, 18.15], [-0.66, 3.66, 18.51], [-12.11, 0.45, 6.61], [-12.46, 3.17, 6.62], [-13.29, 1.68, 7.35], [-11.28, 4.4, 7.35], [-10.27, 2.77, 8.1], [-9.84, 0.05, 8.1], [-12.03, 4.21, 9.11], [-12.54, 1.49, 9.11], [-0.02, 5.33, 9.86], [-11.15, 2.61, 9.87], [-10.31, 1.01, 10.66], [-9.8, 3.73, 10.66], [-12.04, 2.43, 11.64], [-12.54, 5.16, 11.64], [0.0, 3.55, 12.42], [-11.17, 0.83, 12.42], [-10.31, 4.67, 13.18], [-9.8, 1.95, 13.18], [-12.03, 0.68, 14.19], [-12.56, 3.4, 14.2], [-0.01, 1.77, 14.98], [-11.16, 4.51, 14.94], [-10.3, 2.9, 15.67], [-9.77, 0.19, 15.68], [-11.92, 4.42, 16.73], [-12.56, 1.67, 16.74], [-13.2, 0.07, 17.56], [-11.19, 2.81, 17.48], [-10.32, 1.2, 18.2], [-9.77, 3.92, 18.17], [-11.04, 4.18, 29.28], [-11.04, 2.32, 28.44], [-11.04, 0.42, 27.7], [-11.04, 2.09, 26.41], [-11.05, 0.2, 25.63], [-11.05, 3.76, 24.91], [-11.06, -0.01, 23.59], [-11.07, 3.52, 22.87], [-11.05, 1.67, 22.14], [-11.07, 3.41, 20.86], [-9.35, 4.27, 20.07], [-11.06, 5.09, 19.7], [-12.72, 1.46, 29.28], [-12.72, 5.04, 28.44], [-12.72, 3.14, 27.7], [-12.72, 4.81, 26.41], [-12.72, 2.92, 25.63], [-12.72, 1.03, 24.91], [-12.76, 2.72, 23.58], [-12.75, 0.82, 22.86], [-12.74, 4.41, 22.12], [-12.76, 0.76, 20.88], [-11.13, 1.51, 19.98], [-12.15, 2.76, 18.94], [-0.99, 4.18, 29.28], [-0.99, 2.32, 28.44], [-0.99, 0.42, 27.7], [-0.99, 2.09, 26.41], [-0.99, 0.2, 25.63], [-0.99, 3.76, 24.91], [-1.05, 0.04, 23.57], [-1.04, 3.58, 22.84], [-0.99, 1.71, 22.05], [-1.04, 3.52, 20.88], [-12.77, 4.32, 20.03], [-1.05, 5.35, 20.22], [-2.66, 1.46, 29.28], [-2.66, 5.04, 28.44], [-2.67, 3.14, 27.7], [-2.66, 4.81, 26.41], [-2.67, 2.92, 25.63], [-2.67, 1.03, 24.91], [-2.71, 2.78, 23.58], [-2.69, 0.93, 22.76], [-2.64, 4.52, 22.08], [-2.75, 1.01, 20.63], [-0.9, 1.78, 19.91], [-2.78, 2.72, 19.23], [-4.34, 4.18, 29.28], [-4.34, 2.32, 28.44], [-4.34, 0.42, 27.7], [-4.34, 2.09, 26.41], [-4.34, 0.2, 25.63], [-4.34, 3.76, 24.91], [-4.32, 0.07, 23.58], [-4.32, 3.65, 22.76], [-4.34, 1.8, 21.97], [-4.34, 3.71, 20.75], [-2.4, 4.77, 18.92], [-4.25, -0.03, 19.4], [-6.01, 1.46, 29.28], [-6.02, 5.04, 28.44], [-6.02, 3.14, 27.7], [-6.02, 4.81, 26.41], [-6.02, 2.92, 25.63], [-6.02, 1.03, 24.91], [-5.97, 2.77, 23.57], [-5.98, 0.89, 22.82], [-6.03, 4.46, 22.07], [-5.96, 0.81, 20.89], [-4.5, 1.92, 19.76], [-7.71, 3.24, 18.94], [-7.69, 4.18, 29.28], [-7.69, 2.32, 28.44], [-7.69, 0.42, 27.7], [-7.69, 2.09, 26.41], [-7.69, 0.2, 25.63], [-7.69, 3.76, 24.91], [-7.66, 0.02, 23.59], [-7.68, 3.57, 22.88], [-7.7, 1.7, 22.12], [-7.65, 3.47, 20.9], [-6.09, 4.42, 20.0], [-8.01, 5.35, 19.05], [-9.37, 1.46, 29.28], [-9.37, 5.04, 28.44], [-9.37, 3.14, 27.7], [-9.37, 4.81, 26.41], [-9.37, 2.92, 25.63], [-9.37, 1.03, 24.91], [-9.36, 2.72, 23.59], [-9.37, 0.81, 22.88], [-9.39, 4.39, 22.2], [-9.36, 0.71, 20.85], [-7.65, 1.58, 20.04], [-9.38, 2.41, 19.92]], "largest_force_eV_per_A": 0.069}, "notes_on_the_results": {"warnings": ["The joined cell has rearranged, moving an atom of H in HfH₂ by 2.0 Å, and another search could end elsewhere."]}, "run_times": ["structure search with the learned potential PET-MAD and D3 (186 atoms): 688 s on 16 vCPUs (AMD EPYC).", "r²SCAN+rVV10 relaxation of a slab in our DFT code, 3 runs (90 to 186 atoms): 164 to 769 s each on 16 vCPUs (Intel Xeon).", "r²SCAN+rVV10 single point of a slab in our DFT code, 3 runs (90 to 186 atoms): 212 to 530 s each on 16 vCPUs (Intel Xeon)."]}